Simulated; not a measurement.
{"formula": "Ga7AlAs8", "space_group": "F-43m", "property": "a dopant's or impurity's charge states, levels and formation energy", "of": {"defect": "Si on Al's site"}, "series": ["Guests on Al's site in Ga7AlAs8 (F-43m)", "Si on Al's site in different crystals"], "results": {"r²SCAN": {"method": {"name": "r²SCAN supercell at one k-point, searched from several starting structures in PBEsol, corrected for its size, and set against HSE06's band edges, with the energies of the states that are stable or nearly so from a larger supercell of 128 atoms at four k-points", "program": "VASP 6.6.1 for the supercells and the alignment of the band edges, and our DFT code for the host's permittivities, gap in HSE06 and competing phases, with our own scripts for the search, the relaxations and the size correction", "known_error": "As it's run here, 16 levels of single donors were 0.12 eV from measured ones on average, or 39% of their mean depth. It gave no value for 4 more, which may be the harder ones. The tests of the method as it's run here weren't blind: the calculation, and our rules for which values count, were refined after results on those cases had been seen, though nothing was fitted to them. With earlier builds and no larger supercell, a blind test missed our pass mark on 20 donors, whose depths were 0.15 eV from measured ones on average (75% of the mean depth). Formation energies were checked only for 8 interstitial 3d metals in Si, and were 0.43 eV (16%) from measured ones on average, and mostly too low.", "formation_energies": "They are VASP's, all lowered by 0.01 eV, which is our DFT code's difference from it on single points at a charge of +1, each with its own elements. That is because VASP's PAW files here are lighter."}, "values": {"host_band_gap_in_HSE06_eV": 1.48, "stable_charges": [1, 0], "transition_levels": [{"charges": "+1/0", "rests_on": "a hydrogen-like model with r²SCAN's band mass", "above_valence_band_eV": 1.48, "below_conduction_band_eV": 0.01, "kind": "shallow donor"}], "formation_energy_with_fermi_level_at_valence_band_top_eV": {"+1": -0.42, "0": 1.06, "-1": 3.24}, "formation_energy_with_fermi_level_in_mid_gap_eV": 0.32, "growth_for_these_energies": {"favours_the_defect": "most", "chemical_potentials_from_elements_at_0_K_eV": {"Si": -0.16, "Al": -1.16}, "in_equilibrium_with": ["solid SiAs (structure by analogy)", "solid AlAs from the Materials Project"]}}, "bader_charges": {"method": "Bader's partition of r²SCAN's density in our DFT code, on VASP's structures and spins, in units of e. They are usually much smaller than formal charges.", "by_the_cell's_charge": {"+1": {"guest": 1.18, "atom_that_it_replaces": 2.1, "nearest_neighbours": [{"element": "As", "count": 4, "mean_charge": -0.81, "in_the_perfect_crystal": -1.11}]}}}, "second_code": {"method": "Our DFT code repeated the stable states in r²SCAN as single points on VASP's structures and spins, with its own PAW files and its own energies of the elements. It then searched each for a lower electronic state, with the spin free and the atoms held. The structures, the band edges, any change in a larger supercell and any hydrogen-like estimate are taken from the first calculation, so those aren't checked.", "formation_energy_from_the_elements_in_mid_gap": {"VASP_eV": 1.34, "dft_eV": 1.33, "difference_as_percent": -1.0}, "search_by_charge": {"+1": "It found no state more than 0.05 eV lower."}}}, "HSE06": {"method": {"name": "HSE06 supercell at one k-point, with the atoms relaxed from where r²SCAN left them after a search in PBEsol, and corrected for its size, with r²SCAN's changes of energy in a larger supercell of 128 atoms at four k-points", "program": "Our DFT code, after the semilocal runs in VASP 6.6.1, with our own scripts for the search, the relaxations and the size correction", "known_error": "As it's run here, 19 levels of single donors were 0.10 eV from measured ones on average, or 32% of their mean depth. It gave no value for 1 more, which may be the harder ones. The tests of the method as it's run here weren't blind: the calculation, and our rules for which values count, were refined after results on those cases had been seen, though nothing was fitted to them. With an earlier build of VASP, no larger supercell and the atoms held, a blind test missed our pass mark on 20 donors, whose depths were 0.13 eV from measured ones on average (59% of the mean depth)."}, "values": {"host_band_gap_eV": 1.48, "stable_charges": [1, 0], "transition_levels": [{"charges": "+1/0", "rests_on": "a hydrogen-like model with r²SCAN's band mass", "above_valence_band_eV": 1.48, "below_conduction_band_eV": 0.0, "kind": "shallow donor"}]}}, "DD-RSH-CAM": {"method": {"name": "DD-RSH-CAM supercell at one k-point, with the atoms relaxed from where r²SCAN left them after a search in PBEsol, and corrected for its size, with r²SCAN's changes of energy in a larger supercell of 128 atoms at four k-points", "program": "Our DFT code, after the semilocal runs in VASP 6.6.1, with our own scripts for the search, the relaxations and the size correction", "known_error": "As it's run here, 20 levels of single donors were 0.15 eV from measured ones on average, or 50% of their mean depth, and mostly too deep. The tests of the method as it's run here weren't blind: the calculation, and our rules for which values count, were refined after results on those cases had been seen, though nothing was fitted to them. With an earlier build of VASP, no larger supercell and the atoms held, a blind test missed our pass mark on 17 donors, whose depths were 0.19 eV from measured ones on average (79% of the mean depth)."}, "values": {"host_band_gap_eV": 1.71, "stable_charges": [1, 0], "transition_levels": [{"charges": "+1/0", "above_valence_band_eV": 1.7, "below_conduction_band_eV": 0.01, "doubt": "One of its states may have a widely spread carrier, so it is less sure"}]}}}, "agreement": "The functionals r²SCAN, HSE06 and DD-RSH-CAM agree that this defect can turn positive (a donor level), and that it is stable at a charge of +1 and 0. A level counts here however deep it is, and needn't dope the crystal. The one level that can be compared is (+1/0): r²SCAN, HSE06 and DD-RSH-CAM put it 100%, 100% and 99% of the way up their gaps, and differ by 1% of the gap. In r²SCAN and HSE06 it is taken as shallow, with a hydrogen-like model's depth. These results aren't independent: the hybrids start from r²SCAN's structures and spins, or from each other's, and try no other charge, and r²SCAN takes HSE06's band edges.", "formation_energy_from_the_elements_in_mid_gap": {"about": "The guest comes from its element at 0 K, and any atom that it replaces returns to its own, so no compound limits their chemical potentials. The Fermi level is in the middle of HSE06's gap, and each method has its own lowest charge there. The elements have r²SCAN's structures and magnetic orders in each method, but for weak moments and moves worth under 0.05 eV, and any change that r²SCAN found in a larger supercell is added in each. Unless it's noted otherwise, the r²SCAN and rev-vdW-DF2 values are VASP's, shifted by our DFT code's difference from it on single points in r²SCAN. The HSE06 value comes from the same code and supercells as its levels, with no dispersion forces. The rev-vdW-DF2 value comes from single points in VASP on r²SCAN's structures and spins, at each charge within 0.5 eV of the lowest in r²SCAN. HSE06's and rev-vdW-DF2's formation energies haven't been checked against measurements.", "r²SCAN": {"program": "VASP, shifted towards our DFT code", "charge": 1, "energy_eV": 1.33}, "HSE06": {"program": "our DFT code", "charge": 1, "energy_eV": 1.26, "by_charge_with_fermi_level_at_valence_band_top_eV": {"+1": 0.52}}, "rev-vdW-DF2": {"program": "VASP, shifted towards our DFT code", "charge": 1, "energy_eV": 1.18}, "agreement": {"on_the_sign": "they agree", "spread_eV": 0.15, "spread_as_percent_of_the_mean_size": 12}}, "explaining_quantities": {"about": "These are for the first supercell, and the charges that came out stable, except those whose energy is only an estimate. Each functional relaxes from the last one's structure, and stops once it's predicted to gain under 8 meV more (16 in r²SCAN, after its first step), so distances may be a few hundredths of an Å off its own minimum, or still the last one's. One k-point can split bonds that should be equal, by as much as 6% for a soft centre in a narrow gap, and so a splitting of that size doesn't show a real distortion. A guest's move off its site may be false too. Orbitals are Kohn–Sham ones at the supercell's one k-point, which misses the band edges, and count from that functional's own valence-band top with no correction for the cell's charge, so they aren't transition levels. The nearest atoms needn't all be bonded.", "host_band_edges_on_r²SCAN's_structure_with_the_mean_potentials_aligned": {"r²SCAN": {"valence_band_top_eV": 0.0, "conduction_band_bottom_eV": 1.06}, "HSE06": {"valence_band_top_eV": -0.17, "conduction_band_bottom_eV": 1.31}}, "host_static_permittivity_in_r²SCAN_principal_values": [13.1, 13.1, 13.1], "r²SCAN": {"moments_and_shares": "within VASP's atomic spheres", "nearest_atoms_of_the_replaced_atom_Å": {"As": [2.45, 2.45, 2.45, 2.45]}, "by_charge": {"+1": {"no_atom_moved_in_this_functional": true, "nearest_atoms_Å": {"As": [2.4, 2.4, 2.4, 2.4]}, "guest_off_its_site_Å": 0.01, "largest_move_of_a_host_atom_Å": 0.06, "the_cell's_moment_μB": 0, "highest_filled_orbital": {"eV": -0.24, "percent_on_the_guest": 0}, "lowest_empty_orbital": {"eV": 1.46, "percent_on_the_guest": 4}}}}, "HSE06": {"moments_and_shares": "Hirshfeld's and Voronoi's, in our DFT code", "nearest_atoms_of_the_replaced_atom_Å": {"As": [2.45, 2.45, 2.45, 2.45]}, "by_charge": {"+1": {"no_atom_moved_in_this_functional": true, "nearest_atoms_Å": {"As": [2.4, 2.4, 2.4, 2.4]}, "guest_off_its_site_Å": 0.01, "largest_move_of_a_host_atom_Å": 0.06, "the_cell's_moment_μB": 0, "highest_filled_orbital": {"eV": -0.27, "percent_on_the_guest": 1}, "lowest_empty_orbital": {"eV": 1.87, "percent_on_the_guest": 5}}}}, "DD-RSH-CAM": {"moments_and_shares": "Hirshfeld's and Voronoi's, in our DFT code", "nearest_atoms_of_the_replaced_atom_Å": {"As": [2.44, 2.44, 2.44, 2.44]}, "by_charge": {"+1": {"no_atom_moved_in_this_functional": true, "nearest_atoms_Å": {"As": [2.39, 2.39, 2.39, 2.39]}, "guest_off_its_site_Å": 0.01, "largest_move_of_a_host_atom_Å": 0.06, "the_cell's_moment_μB": 0, "highest_filled_orbital": {"eV": -0.27, "percent_on_the_guest": 1}, "lowest_empty_orbital": {"eV": 1.97, "percent_on_the_guest": 6}}, "0": {"nearest_atoms_Å": {"As": [2.39, 2.39, 2.39, 2.4]}, "guest_off_its_site_Å": 0.05, "largest_move_of_a_host_atom_Å": 0.09, "the_cell's_moment_μB": 1, "moment_on_the_guest_μB": 0.09, "highest_filled_orbital": {"eV": 1.58, "percent_on_the_guest": 9}, "lowest_empty_orbital": {"eV": 2.0, "percent_on_the_guest": 5}}}}}, "structure": {"host": {"relaxed_in": "r²SCAN", "relaxed_by": "our DFT code", "cell": {"a": 11.34}, "sites": [["Ga", "4a", 0, 0, 0], ["Ga", "24g", 0.0002, 0.25, 0.25], ["Al", "4b", 0.5, 0.5, 0.5], ["As", "16e", 0.3751, 0.3751, 0.3751], ["As", "16e", 0.875, 0.875, 0.875]], "starting_structure": "an ordered model of a disordered alloy, made by putting other elements into a structure from the Materials Project or the Crystallography Open Database and relaxing it with the learned potential PET-OMat"}, "defect_in_r²SCAN": {"supercell_vectors_Å": [[0.0, 11.34, 0.0], [-11.34, 0.0, 0.0], [0.0, 0.0, 11.34]], "the_16_nearest_atoms_from_the_guest_by_charge_Å": {"+1": [["As", 1.38, 1.38, -1.38], ["As", -1.38, 1.39, 1.39], ["As", 1.38, -1.39, 1.39], ["As", -1.39, -1.39, -1.38], ["Ga", -2.83, 0.03, -2.83], ["Ga", 2.83, -2.83, -0.03], ["Ga", 2.83, 0.03, 2.83], ["Ga", 0.03, -2.83, -2.83], ["Ga", -2.83, 2.83, -0.03], ["Ga", 0.03, 2.84, 2.83], ["Ga", -0.03, -2.83, 2.84], ["Ga", -2.84, -0.02, 2.84], ["Ga", -2.84, -2.83, 0.03], ["Ga", 2.84, -0.02, -2.84], ["Ga", -0.02, 2.84, -2.84], ["Ga", 2.84, 2.84, 0.02]]}}}, "notes": {"on all the methods": ["Charges from +1 to −1 were calculated, in a supercell of 64 atoms whose images lie 11.3 Å apart. There, at one mean-value k-point, away from Γ, VASP relaxed 16 defect structures with PBEsol, and then, with r²SCAN, the best at each charge that the defect held. A relaxation stops, often at its first step in the second functional, once it is predicted to gain under 4 meV more in the first or 8 meV in the second (16 after its first step), and that gain is counted. One that runs out of steps may have up to 50 meV left. The size correction (after Kumagai and Oba) uses a static permittivity of 13.1. Of the structures in PBEsol, 4 began from random distortions, at a charge of +1. Where PBEsol left other forms near the best there, the lowest few were relaxed in r²SCAN too. Last, one in PBEsol began from the best structure of a nearby charge. That stage found no clearly lower state that is counted.", "Only the nearest neighbours are listed, so longer bonds may be left out.", "Every value leaves out spin–orbit coupling, which in r²SCAN narrows the host's gap by 0.10 eV (10%).", "The host was relaxed with its symmetry kept. On a coarser k-mesh that both codes took, VASP's gap with the supercell's PAW files differs from our DFT code's in HSE06 by −0.015 eV (−1.0%), and in DD-RSH-CAM by −0.066 eV (−3.8%). The conduction-band bottom is set by our DFT code's gap, so depths below it from VASP's cells would change by as much against VASP's own.", "DD-RSH-CAM's share of exact exchange comes from the electronic permittivity in r²SCAN, and wasn't made self-consistent. Fitted to the screening in the random-phase approximation on r²SCAN's bands, its inverse range is 1.20 Å⁻¹.", "The search can still miss a lower structure. In 91 settled defects of a random sample, twelve further random starting structures at each charge that they held lowered the least energy at some Fermi level by over 0.1 eV in 11, in r²SCAN's first supercell. The median of those falls was 0.4 eV (17% of the gap), and the largest 1.9 eV. Counting unstable charges too, 27 of 424 states fell by over 0.1 eV. This record's values include no such further random structures.", "To scale any error here, 0.1 eV is 6.7% of this crystal's gap in HSE06. The tests and other runs of ours that the methods' notes cite mostly used earlier builds of the programs."], "on r²SCAN": ["Aligned by the mean electrostatic potential, HSE06's valence-band top lies 0.17 eV below r²SCAN's, and its conduction-band bottom 0.25 eV above r²SCAN's, whose gap is 1.06 eV with the supercell's settings. Unless it is said below, a deep level stays put while those edges move, so its depth changes by that edge's shift.", "With r²SCAN, VASP also relaxed the states that are stable or nearly so in a larger supercell, of 128 atoms whose images lie 16.0 Å apart, and corrected them likewise. That changed their energies by +0.01 eV at +1. In that cell they and the perfect crystal were last relaxed with four k-points in place of one, which by itself changed their energies by up to 0.01 eV. The results include those changes, while the structures are the first cell's. Any other charge takes the change of the nearest one that was repeated. Counting from the valence-band top, the first cell alone gave (+1/0) shallow, under 0.01 eV from the conduction-band bottom by a hydrogen-like model.", "The level (+1/0) is shallow: no deeper state of its electron was found by a search that began in PBEsol, and a hydrogen-like model with a calculated band mass of 0.082 free-electron masses binds it by under 0.01 eV. No negative state was found to be stable in the gap (though the crossing (+1/−1) lies only 0.35 eV inside the conduction band).", "At a charge of +1, it has 4 As at 2.40 Å, where Al had 4 As at 2.45 Å.", "At a charge of −1 it or the atoms near it can rearrange, but the best such structure that was found misses being stable by 0.70 eV where it comes nearest: it has 3 As at 2.41 Å, where Al had 4 As at 2.45 Å (of which 1 As is now 3.63 Å away), and lies 1.4 Å off the site.", "These energies put the crystal 2 meV per atom above its competing phases of other formulas, which is within the functional's error, so it is taken as level with them, which narrows the chemical potentials' range or fixes them.", "With the Fermi level less than 0.42 eV above the valence-band top its energy is below zero, so it would form until it had pushed the Fermi level back.", "The chemical potentials rest on energies at 0 K in r²SCAN, by our DFT code, of the elements, the host and any competing phases, each relaxed within its symmetry and searched for lower magnetic states in small cells. Those phases were picked from lists of known and predicted crystals by earlier calculations and learned potentials' estimates, so one may have been missed. Unmeasured cells that seem to be only the host with a little of the guest weren't counted.", "The formation energy depends only on the difference between the two chemical potentials, and other pairs may give the same.", "The potentials depend on a compound of which our lists have no measured structure. If it isn't really so stable, the defect would usually cost less."], "on HSE06": ["Our DFT code then relaxed the perfect cell and three of the defect's structures in HSE06, on the same lattice. The perfect cell's atoms hardly moved. The valence-band top and the gap of 1.48 eV are HSE06's by our DFT code for the crystal's own cell, whose atoms were relaxed likewise, but on a k-mesh and with its symmetry kept. That hardly changed the gap.", "At each structure's end our DFT code searched for a lower electronic state, with the net spin free. The atoms were held in that search, so it can miss a state that is lower only once they have moved. For the states that count it found none more than 0.03 eV lower.", "With r²SCAN, VASP also relaxed the states that are stable or nearly so in a larger supercell, of 128 atoms whose images lie 16.0 Å apart, and corrected them likewise. That changed their energies by +0.01 eV at +1. In that cell they and the perfect crystal were last relaxed with four k-points in place of one, which by itself changed their energies by up to 0.01 eV. HSE06 wasn't run in that cell, and its energies at those charges are given the same changes. Any other charge takes the change of the nearest one that was repeated.", "As the Fermi level rises through the gap, the defect's charge goes from +1 to 0. (+1/0) is shallow: no deeper state of its electron was found, and a hydrogen-like model with a calculated band mass of 0.082 free-electron masses binds it by under 0.01 eV. No negative state was found to be stable in the gap (though the crossing (+1/−1) lies only 0.39 eV inside the conduction band).", "Counting from the valence-band top, the study from r²SCAN's energies, in the same gap, has (+1/0) shallow, under 0.01 eV from the conduction-band bottom by a hydrogen-like model.", "At a charge of +1, it has 4 As at 2.40 Å, where Al had 4 As at 2.45 Å.", "At a charge of −1 it can rearrange, but the best such structure that was found misses being stable by 0.79 eV where it comes nearest: it has 3 As at 2.40 Å, where Al had 4 As at 2.45 Å (of which 1 As is now 3.57 Å away), and lies 1.4 Å off the site.", "The defect's own relaxation in HSE06 gained 0.00 eV at +1, 0.00 eV at 0 and 0.02 eV at −1.", "A shallow level's depth isn't the hybrid's own, since the model takes the mass and permittivity that the study in r²SCAN used."], "on DD-RSH-CAM": ["Our DFT code then relaxed the perfect cell and three of the defect's structures in DD-RSH-CAM, on the same lattice. The perfect cell's atoms moved by up to 0.01 Å, which gained 0.00 eV, and the defect's structures were given the same moves beforehand. The valence-band top and the gap of 1.71 eV are DD-RSH-CAM's by our DFT code for the crystal's own cell, whose atoms were relaxed likewise, but on a k-mesh and with its symmetry kept. That hardly changed the gap. DD-RSH-CAM's share of exact exchange falls from 100% at short range to 9% at long range, which is the inverse of the crystal's electronic permittivity, and is half way between at 0.4 Å.", "A carrier is widely spread in the hybrid. Such an electron's level is less sure.", "At each structure's end our DFT code searched for a lower electronic state, with the net spin free. The atoms were held in that search, so it can miss a state that is lower only once they have moved. For the states that count it found none more than 0.03 eV lower.", "With r²SCAN, VASP also relaxed the states that are stable or nearly so in a larger supercell, of 128 atoms whose images lie 16.0 Å apart, and corrected them likewise. That changed their energies by +0.01 eV at +1. In that cell they and the perfect crystal were last relaxed with four k-points in place of one, which by itself changed their energies by up to 0.01 eV. DD-RSH-CAM wasn't run in that cell, and its energies at those charges are given the same changes. Any other charge takes the change of the nearest one that was repeated.", "As the Fermi level rises through the gap, the defect's charge goes from +1 to 0. (+1/0) lies 1.70 eV above the valence-band top and 0.01 eV below the conduction-band bottom. No negative state was found to be stable in the gap (though the crossing (0/−1) lies only 0.36 eV inside the conduction band).", "Counting from the valence-band top, the study from r²SCAN's energies, in HSE06's gap of 1.5 eV, has (+1/0) shallow, under 0.01 eV from the conduction-band bottom by a hydrogen-like model.", "At a charge of +1, it has 4 As at 2.39 Å, where Al had 4 As at 2.44 Å. At a charge of 0, with one unpaired electron, it has 4 As at 2.39 Å, where Al had 4 As at 2.44 Å.", "At a charge of −1 it can rearrange, but the best such structure that was found misses being stable by 0.36 eV where it comes nearest: it has 3 As at 2.39 Å, where Al had 4 As at 2.44 Å (of which 1 As is now 3.54 Å away), and lies 1.4 Å off the site.", "The defect's own relaxation in DD-RSH-CAM gained 0.00 eV at +1, 0.01 eV at 0 and 0.03 eV at −1. At a charge of 0 a carrier has a wide orbital, which in so small a cell gains up to 0.15 eV too much by exchange with itself, so it may be bound that much less."]}, "run_times": ["HSE06 single point, with a search for lower states, in our DFT code (64 atoms): 180 s on 8 vCPUs (AMD EPYC).", "HSE06 relaxation, with a search for lower states, in our DFT code, 4 runs (64 atoms): 117 to 811 s each on 8 vCPUs (AMD EPYC, Intel Xeon).", "HSE06 band edges of the host in our DFT code, 2 runs (16 atoms): 17 to 40 s each on 16 vCPUs (AMD EPYC, Intel Xeon).", "HSE06 relaxation of the host's own cell in our DFT code (16 atoms): 37 s on 16 vCPUs (Intel Xeon).", "DD-RSH-CAM single point, with a search for lower states, in our DFT code (64 atoms): 259 s on 8 vCPUs (AMD EPYC).", "DD-RSH-CAM relaxation, with a search for lower states, in our DFT code, 4 runs (64 atoms): 169 to 670 s each on 8 vCPUs (AMD EPYC, Intel Xeon).", "DD-RSH-CAM band edges of the host in our DFT code (16 atoms): 20 s on 16 vCPUs (AMD EPYC).", "DD-RSH-CAM relaxation of the host's own cell in our DFT code (16 atoms): 61 s on 8 vCPUs (AMD EPYC).", "DD-RSH-CAM band edges of the host in our DFT code (16 atoms): 48 s on 8 vCPUs (AMD EPYC).", "HSE06 single point of a reference in our DFT code, 2 runs (1 to 2 atoms): 7 to 11 s each on 8 vCPUs (AMD EPYC).", "r²SCAN single point, with a search for lower states, in our DFT code, 2 runs (64 atoms): 52 to 73 s each on 8 vCPUs (AMD EPYC, Intel Xeon).", "r²SCAN single point of a reference in our DFT code, 2 runs (1 to 2 atoms): 2 s each on 8 vCPUs (AMD EPYC)."]}